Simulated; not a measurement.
{"formula": "ZnNb6S8", "space_group": "P-3", "property": "electric field gradients and quadrupole couplings", "method": {"name": "r²SCAN", "program": "dft", "known_error": "In our tests on 74 crystals, 83 quadrupole couplings of various elements lay typically 10% from the measured ones, and within 25% four times in five, though small ones can be far off."}, "notes": ["The gradients are for atoms at rest. Vzz is the tensor's principal value of largest size. A coupling is the size of eQVzz/h, for the isotope's tabulated quadrupole moment Q (Stone, IAEA, INDC(NDS)-0833, 2021). A site's number counts its element's sites in the structure's order."], "caution": "Some of these results are doubtful; see the notes after them.", "structure": {"cell": {"a": 9.656, "c": 3.363}, "sites": [["Zn", "1a", 0, 0, 0], ["Nb", "6g", 0.1109, 0.4852, 0.2503], ["S", "2d", "1/3", "2/3", 0.75], ["S", "6g", 0.0577, 0.7138, 0.2493]], "relaxed_in": "r²SCAN", "starting_structure": "a calculated one from the Materials Project"}, "values": {"sites": {"Zn": {"Vzz_1e21_V_per_m2": -0.86, "asymmetry": 0.0, "isotope": "67Zn", "quadrupole_coupling_size_MHz": 2.55, "highest_NQR_line_MHz": 0.765}, "Nb": {"Vzz_1e21_V_per_m2": -3.32, "asymmetry": 0.43, "Vzz_axis": "at right angles to c (towards a neighbouring S)", "isotope": "93Nb", "quadrupole_coupling_size_MHz": 25.7, "highest_NQR_line_MHz": 4.21}, "S1": {"Vzz_1e21_V_per_m2": 1.7, "asymmetry": 0.0, "isotope": "33S", "quadrupole_coupling_size_MHz": 2.85, "highest_NQR_line_MHz": 1.42}, "S2": {"Vzz_1e21_V_per_m2": 2.24, "asymmetry": 0.64, "isotope": "33S", "quadrupole_coupling_size_MHz": 3.75, "highest_NQR_line_MHz": 2.0}}}, "ground_state": {"method": "r²SCAN", "program": "dft", "energy_above_hull_meV_per_atom": 71, "magnetic_order": "none"}, "notes_on_the_results": {"notes": ["By Löwdin's projections, Nb's d orbitals hold 4.23 electrons, and dxy + dx²−y² − (dxz + dyz)/2 − dz² is −0.17, with z along the axis of Vzz. These counts move charge from anions to cations, so they compare only between sites with like neighbours, and to about 0.03 electron. A positive imbalance makes Vzz more positive, but uneven p orbitals, which aren't counted, often outweigh it.", "At Zn, S1 and S2, a coarser mesh of k-points may change the gradient by up to a quarter, or by 0.04 × 10²¹ V/m² where it is small."]}, "run_times": {"this_property": ["r²SCAN single point with electric field gradients, 2 runs (15 atoms): 8 s (375 k-points) and 16 s (768 k-points) on 16 vCPUs (AMD EPYC).", "r²SCAN single point (15 atoms, 375 k-points): 13 s on 16 vCPUs (AMD EPYC).", "Together these used 9.9 vCPU-minutes."]}}